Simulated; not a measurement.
{"formula": "Ca2MnNb2O8", "space_group": "C2/c", "property": "refractive index and optical absorption", "method": {"name": "r²SCAN+U by independent particles, moved to HSE06's gap, without excitons, local fields, phonons or spin–orbit coupling", "program": "dft", "known_error": "We have no test on magnets, and in our tests on 54 other crystals with direct gaps over 1.2 eV, it missed the refractive index measured below the gap by 3% on average."}, "notes": ["In a magnet one shift for all transitions is crude, and those within an ion's own shell, which colour many such crystals, are missing.", "The onsets share the error of HSE06's gap. In our tests on 44 magnetic insulators of 3d metals, HSE06 missed the measured gap, mostly an edge of absorption, by 0.7 eV on average, and was usually too wide.", "The remaining notes are on the crystal's structure and ground state.", "In our tests on oxides of divalent Mn or Ni, the gap in r²SCAN with a U was mostly too narrow, by up to 1.8 eV.", "r²SCAN+U can choose the wrong magnetic order, or give one to a crystal that really has none."], "values": {"refractive_index_at_long_wavelengths": 2.08, "electronic_permittivity": 4.33, "refractive_index_at_589_nm": 2.14, "refractive_index_at_589_nm_by_polarisation": {"at 31° from a": 2.1, "along b": 2.13, "at 32° from c": 2.18}, "birefringence_at_long_wavelengths": 0.063, "birefringence_at_589_nm": 0.072, "abbe_number": 25, "onset_of_direct_absorption_at_1_per_μm_eV": 3.91, "onset_above_band_gap_eV": 0.07, "onset_of_direct_absorption_at_10_per_μm_eV": 3.98, "direct_absorption_at_589_nm_per_μm": 0, "efficiency_of_an_ideal_solar_cell_0.5_μm_thick_by_direct_absorption_percent": 0.1}, "structure": {"cell": {"a": 19.029, "b": 6.287, "c": 5.468, "beta": 91.53}, "sites": [["Ca", "8f", 0.2093, 0.1846, 0.2439], ["Mn", "4e", 0, 0.146, 0.25], ["Nb", "8f", 0.1132, 0.3475, 0.7571], ["O", "8f", 0.0581, 0.1506, 0.5905], ["O", "8f", 0.0721, 0.3757, 0.0889], ["O", "8f", 0.1842, 0.4406, 0.51], ["O", "8f", 0.1843, 0.1481, 0.8453]], "relaxed_in": "r²SCAN+U (U = 1.7 eV on Mn)", "starting_structure": "a calculated one from the Materials Project"}, "ground_state": {"method": "r²SCAN+U", "program": "dft", "energy_above_hull_meV_per_atom": 70, "magnetic_order": "antiferromagnetic"}, "notes_on_the_results": {"notes": ["Every transition is moved up by 0.95 eV, which makes the least direct gap 3.86 eV, as in HSE06. That is also its band gap, to within 0.02 eV.", "The transition across r²SCAN+U's least direct gap is weak: its Kane energy 2|p|²/m is 0.02 eV, as a mean over polarisations. That is summed over the 2 transitions within about 0.03 eV of the lowest. The first transition at that point whose mean Kane energy is 1 eV or more lies 2.29 eV higher.", "Some polarisation reaches 1 per μm at 3.88 eV, and at 3.97 eV all of them do, a spread of 0.08 eV. The first polarisation lies at 20° from a and the last at 35° from c, 49° apart.", "Up to 11 eV, the mean ε₂, smoothed by 0.1 eV, has peaks of 1.1 at 4.1 eV, 1.3 at 4.6 eV, 5.0 at 6.5 eV and 5.5 at 9.8 eV."]}, "run_times": {"this_property": ["HSE06 single point with band energies (52 atoms, 12 k-points, bands at 7 k-points, spin-polarised): 1.8 min on 32 vCPUs (AMD EPYC).", "r²SCAN+U single point with independent-particle optics (52 atoms, 60 k-points, 30-point k-mesh for the optics, 463 bands, k·p interpolation between the k-points, spin-polarised): 3.9 min on 16 vCPUs (AMD EPYC).", "r²SCAN+U single point with independent-particle optics (52 atoms, 60 k-points, 1 k-point for the optics, 178 empty bands, spin-polarised): 2.2 min on 16 vCPUs (AMD EPYC).", "Together these used 2.6 vCPU-hours."]}}